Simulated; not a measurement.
{"formula": "In3NpF7", "space_group": "Cm", "property": "relaxed structure and formation energy", "method": {"name": "r²SCAN+U (U = 1 eV on Np)", "program": "dft", "known_error": "On 18 oxides and halides of Np and Pu in our tests, each left out of the fit of its elements' energies, it missed measured formation enthalpies by 0.04 eV per atom on average, but, partly against estimated enthalpies, it put some halides 0.05 to 0.27 too low."}, "notes": ["The values with spin–orbit coupling rest on a further run, with no atom moved and the spins started along c. All the others leave it out.", "The hull is built from a list of measured and predicted phases of these elements, in the same method. Most of those were relaxed by a learned potential and then loosely by DFT, which in a few left the potential's cell as it was.", "The energies of the metals with a U, and of O₂, F₂ and Cl₂, each have a shift that is fitted to measured formation enthalpies.", "In our tests on halides, partly against estimated enthalpies, the method favoured trivalent Np too much, by up to 0.25 eV per atom, which bears on the energy above the hull.", "A label such as In1 counts that element's sites, in the structure's order.", "The formation energy is relative to tetragonal In, Np's fitted energy and F₂'s fitted energy.", "Our list of phases has no other structure of this formula, so none was compared.", "The moments on neptunium are the spins alone, without the orbital moment, which opposes the spin and is usually as large or larger. The real moments on neptunium, and their order, may be quite different, or they may vanish.", "Neptunium has no stable isotope, so this crystal is radioactive.", "The formation energy isn't corrected for spin–orbit coupling.", "In our tests on NpO₂ and PuO₂, the gap in r²SCAN+U was 0.9 to 1.4 eV too narrow (against the measured gaps in McCleskey et al., J. Appl. Phys. 113, 013515, 2013).", "r²SCAN+U can choose the wrong magnetic order, or give one to a crystal that really has none."], "caution": "Some of these results are doubtful; see the notes after them.", "values": {"formation_energy_eV_per_atom": -2.741, "energy_above_hull_meV_per_atom": 160, "band_gap_eV": 1.82, "gap_is_direct": false, "least_direct_gap_eV": 1.89, "density_g_per_cm3": 5.07, "volume_Å3_per_atom": 21.26, "magnetic_order": "ferromagnetic", "kind_of_order_is_decided_in_this_method": false, "net_moment_μB_per_formula_unit": 3.0, "band_gap_with_spin_orbit_eV": 1.91, "dimensions_of_bonding": 3, "is_polar": true, "nearest_neighbours_Å": {"Np–F": 2.16, "In–F": 2.31}, "neighbours": {"In1": "4 F (1 at 2.33, 1 at 2.42 and 2 at 2.64 Å) [InF₄, all to one side, with angles of 72, 76, 80 and 149°]", "In2": "4 F (1 at 2.31, 1 at 2.40 and 2 at 2.77 Å, the nearest two 78° apart) [InF₄, all to one side, with angles of 64 to 138°; 1 more F at 3.10 Å]", "Np": "6 F (1 at 2.16, 1 at 2.17 and 4 at 2.19 Å) [NpF₆ octahedron, angles 79 to 101°]", "F1 and F4": "1 Np at 2.17 to 2.19 Å and 1 In at 2.40 to 2.42 Å", "F2 and F5": "1 Np at 2.16 to 2.19 Å and 2 In at 2.64 to 2.77 Å", "F3": "3 In (2 at 2.31 and 1 at 2.33 Å)"}, "shortest_distances_of_other_pairs_Å": {"In–In": 3.85, "In–Np": 3.87}, "lowest_mixture_of_other_formulas": [{"formula": "InF2", "space_group": "C2/c", "share_of_atoms": 0.545, "formation_energy_eV_per_atom": -2.512, "structure_is_from": "Alexandria"}, {"formula": "NpF3", "space_group": "P6_3cm", "share_of_atoms": 0.364, "formation_energy_eV_per_atom": -4.209, "structure_is_by_analogy": true}, {"formula": "In", "share_of_atoms": 0.091}], "energy_above_that_mixture_meV_per_atom": 160}, "structure": {"cell": {"a": 8.746, "b": 8.039, "c": 7.55, "beta": 118.21}, "sites": [["In", "2a", 0, 0, 0], ["In", "4b", 0.0859, 0.2469, 0.6194], ["Np", "2a", 0.564, 0, 0.1727], ["F", "2a", -0.2133, 0, 0.1176], ["F", "2a", 0.4243, 0, 0.3447], ["F", "2a", 0.7266, 0, 0.7185], ["F", "4b", 0.1856, 0.2901, 0.3762], ["F", "4b", 0.4073, 0.1833, 0.9448]], "relaxed_in": "r²SCAN+U (U = 1 eV on Np)", "before_relaxation": {"source": "a calculated one from the Alexandria database", "space_group": "Cm", "cell": {"a": 8.849, "b": 8.991, "c": 6.993, "beta": 118.53}, "sites": [["In", "2a", 0, 0, 0], ["In", "4b", 0.0283, 0.2297, 0.5335], ["Np", "2a", 0.5178, 0, 0.0552], ["F", "2a", 0.0166, 0, 0.338], ["F", "2a", 0.3612, 0, 0.2161], ["F", "2a", 0.6832, 0, 0.9037], ["F", "4b", 0.1639, 0.3225, 0.2846], ["F", "4b", 0.3555, 0.1717, 0.8345]]}}, "notes_on_the_results": {"notes": ["DFT reaches this structure both by itself and after a learned potential has taken the relaxation's first steps. No distortion of lower symmetry was looked for, except any that an order of spins or orbitals brings, so the crystal may be unstable against one.", "The lowest orders that were compared lie within 1 meV per magnetic atom of each other, so in this method the crystal would order only below about 10 K, if at all, unless other pairs of spins couple more strongly.", "The crystal's relaxation moved far from the starting structure.", "Through its 4 F, In1 shares edges with 2 In, and corners with 3 Np. Through its 4 F, In2 shares edges with 2 In and 1 Np, and a corner with 1 Np. Through its 6 F, Np shares edges with 2 In, and corners with 5 In.", "The magnetic order is undecided, since the lowest states are too close to rank with confidence.", "The gap depends on the order: in r²SCAN+U and on the same k-points, another state, with opposed spins and no net moment, has a gap that is 0.07 eV wider.", "Occupations of the f shells' natural orbitals, out of 1 for each spin, with U = 1 eV on Np: Np, majority 1.00 × 2, 0.99, 0.11 × 3, 0.01 and minority 0.09 × 2, 0.08, 0.03 × 3, 0.01. These 5f orbitals are found without spin–orbit coupling, which would mix them, so the real states are combinations of them.", "The electrons with a U may settle in several states, and this is the lowest that a search found in this cell.", "The band gap is indirect, from Γ to the zone-boundary point k = (0, 1, 0). Both edges of the gap belong to the majority spin. The least direct gap within one spin lies at Γ. Here k is in the reciprocal axes of the conventional cell."]}, "run_times": {"relaxation_and_ground_state": ["The learned potential PET-OMat, first guess at the structure, which DFT may not use (11 atoms): 15 s on 4 vCPUs (AMD EPYC).", "r²SCAN+U single point, 23 runs: from 33 s (11 atoms, 32 k-points, spin-polarised, light settings) to 6.0 min (22 atoms, 24 k-points, spin-polarised, light settings) on 4 vCPUs (Intel Xeon), summing to 47 min.", "r²SCAN+U single point, 15 runs (spin-polarised, light settings): from 33 s (11 atoms, 120 k-points) to 2.5 min (22 atoms, 64 k-points) on 16 vCPUs (Intel Xeon), summing to 18 min.", "r²SCAN+U search for the lowest filling of the orbitals, 4 runs (11 atoms, 12 k-points, spin-polarised, light settings): 49 s to 2.6 min each on 4 vCPUs (Intel Xeon), summing to 6.0 min.", "r²SCAN+U relaxation, unconverged, 2 runs (spin-polarised, 30 steps): 7.8 min (11 atoms, 36 k-points) and 14 min (22 atoms, 18 k-points) on 16 vCPUs (Intel Xeon).", "r²SCAN+U relaxation, 13 runs (spin-polarised): from 50 s (11 atoms, 36 k-points, 2 steps) to 17 min (22 atoms, 18 k-points, 36 steps) on 16 vCPUs (Intel Xeon), summing to 70 min.", "r²SCAN+U relaxation, stopped by an error (11 atoms, 45 k-points, spin-polarised, 30 steps): 13 min on 16 vCPUs (Intel Xeon).", "r²SCAN+U single point with band energies, 3 runs (11 atoms, 252 k-points, spin-polarised): from 99 s (bands at 39 k-points) to 1.9 min (bands at 107 k-points) on 16 vCPUs (Intel Xeon), summing to 5.3 min.", "r²SCAN+U single point with band energies (11 atoms, 32 k-points, bands at 13 k-points, spin-polarised): 83 s on 4 vCPUs (Intel Xeon).", "r²SCAN+U+SOC single point with band energies (11 atoms, 32 k-points, bands at 13 k-points): 97 s on 16 vCPUs (Intel Xeon).", "Together these used 38 vCPU-hours."]}}